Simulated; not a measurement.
{"formula": "Ba2RuPdGa6", "space_group": "R-3m", "property": "relaxed structure and formation energy", "method": {"name": "r²SCAN", "program": "dft", "known_error": "On alloys and other crystals with few anions or none in our tests, it missed measured formation enthalpies by 0.05 eV per atom and volumes by 1.5% on average. Its competing phases and elements may have used any of our builds. Put on one zero, their energies agreed within 0.13 meV per atom in nine of ten, but about one magnetic run in fifty ended in another state."}, "notes": ["A learned potential took the relaxation's first steps, and DFT finished it. No distortion of lower symmetry was looked for, except any that an order of spins or orbitals brings, so the crystal may be unstable against one.", "The hull is built from a list of measured and predicted phases of these elements, in the same method. Most of those were relaxed by a learned potential and then loosely by DFT, which in a few left the potential's cell as it was.", "In our tests the cohesive energies of 22 transition metals missed by 0.4 eV per atom on average, and a compound carries its elements' errors in proportion.", "The states at the Fermi level are averaged over about 0.1 eV.", "Our list of phases has no other structure of this formula, so none was compared."], "values": {"formation_energy_eV_per_atom": -0.527, "energy_above_hull_meV_per_atom": 50, "cohesive_energy_eV_per_atom": 3.68, "band_gap_eV": 0.0, "states_at_fermi_level_per_eV_per_atom": 0.38, "unenhanced_sommerfeld_coefficient_mJ_per_K2_per_mol_of_atoms": 0.91, "density_g_per_cm3": 6.7, "volume_Å3_per_atom": 22.33, "magnetic_order": "none", "dimensions_of_bonding": 3, "is_polar": false, "nearest_neighbours_Å": {"Ru–Ga": 2.44, "Pd–Ga": 2.54, "Ba–Ga": 3.5}, "neighbours": {"Ba": "12 Ga (3 at 3.50, 6 at 3.54 and 3 at 3.56 Å), 1 Ru at 3.72 Å, 3 Pd at 3.89 Å and 3 Ba at 4.12 Å", "Ru": "6 Ga at 2.44 Å and 2 Ba at 3.72 Å", "Pd": "6 Ga at 2.54 Å and 6 Ba at 3.89 Å [icosahedron]", "Ga": "1 Ru at 2.44 Å, 1 Pd at 2.54 Å, 4 Ga (2 at 2.73 and 2 at 2.95 Å) and 4 Ba (1 at 3.50, 2 at 3.54 and 1 at 3.56 Å)"}, "lowest_mixture_of_other_formulas": [{"formula": "BaRuGa3", "space_group": "Pm-3m", "share_of_atoms": 0.5, "formation_energy_eV_per_atom": -0.529, "structure_is_from": "Alexandria"}, {"formula": "BaGa4", "space_group": "I4/mmm", "share_of_atoms": 0.25, "formation_energy_eV_per_atom": -0.509, "structure_is_from": "the Materials Project"}, {"formula": "BaPd2Ga2", "space_group": "P2_1/c", "share_of_atoms": 0.25, "formation_energy_eV_per_atom": -0.739, "structure_is_by_analogy": true}], "energy_above_that_mixture_meV_per_atom": 50}, "structure": {"cell": {"a": 6.612, "c": 17.692}, "sites": [["Ba", "6c", 0, 0, 0.2104], ["Ru", "3a", 0, 0, 0], ["Pd", "3b", 0, 0, 0.5], ["Ga", "18h", 0.1374, 0.8626, 0.6127]], "relaxed_in": "r²SCAN", "before_relaxation": {"source": "a calculated one from the Alexandria database", "space_group": "R-3m", "cell": {"a": 6.692, "c": 17.811}, "sites": [["Ba", "6c", 0, 0, 0.2124], ["Ru", "3a", 0, 0, 0], ["Pd", "3b", 0, 0, 0.5], ["Ga", "18h", 0.1391, 0.8609, 0.6112]]}}, "notes_on_the_results": {"notes": ["The formation energy is relative to bcc Ba, hcp Ru, fcc Pd (ferromagnetic in r²SCAN, unlike the real metal; the moments lower that metal by about 10 meV per Pd atom) and α-Ga.", "No lower state came from starting with parallel or opposed spins."]}, "run_times": {"relaxation_and_ground_state": ["The learned potential PET-MAD, first guess at the structure, which DFT may not use (10 atoms): 15 s on 4 vCPUs (AMD EPYC).", "r²SCAN single point, 6 runs (10 atoms): from 7 s (162 k-points, light settings) to 15 s (432 k-points) on 4 vCPUs (AMD EPYC), summing to 71 s.", "r²SCAN single point, 3 runs (20 atoms, spin-polarised, light settings): from 12 s (81 k-points) to 30 s (100 k-points) on 16 vCPUs (AMD EPYC), summing to 67 s.", "r²SCAN relaxation (10 atoms, 6×6×6 k-mesh, 6 steps): 11 s on 16 vCPUs (AMD EPYC).", "r²SCAN single point with band energies (10 atoms, 6×6×6 k-mesh, bands at 111 k-points): 11 s on 16 vCPUs (AMD EPYC).", "Together these used 29 vCPU-minutes."]}}